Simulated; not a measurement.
{"formula": "Ru0.5Ni0.5Si", "space_group": "P2_13", "property": "random alloy", "of": {"alloy": "Ru1-xNixSi", "x": 0.5}, "method": {"name": "r²SCAN on a special quasirandom cell of 64 atoms, at 0 K and without the entropy of mixing", "program": "The DFT code, and icet 4.0 for the arrangement", "known_error": "We have no test on such alloys, and in our tests on six alloys of two metals, the mixing energy missed the measured or fitted one by 17 meV per atom on average, and by 48 in Cu–Au."}, "notes": ["Neither end member was found to have moments, and the cell was calculated without spin.", "The distances are means over each shared site's 13 nearest atoms.", "The formation energy is relative to hcp Ru, ferromagnetic fcc Ni and diamond Si."], "caution": "Some of these results are doubtful; see the notes after them.", "values": {"mixing_energy_meV_per_atom": -52.9, "interaction_parameter_eV_per_shared_site": -0.423, "formation_energy_eV_per_atom": -0.566, "density_g_per_cm3": 7.44, "volume_Å3_per_atom": 12.05, "volume_above_vegards_law_percent": 0.0, "mean_nearest_neighbour_distances_Å": {"Ru–Ru": 2.88, "Ru–Ni": 2.82, "Ru–Si": 2.47, "Ni–Ni": 2.75, "Ni–Si": 2.45}}, "structure": {"cell": {"a": 4.585}, "sites": [[{"Ru": 0.5, "Ni": 0.5}, "4a", 0.1072, 0.1072, 0.1072], ["Si", "4a", 0.4076, 0.4076, 0.4076]], "relaxed_in": "r²SCAN", "starting_structure": "one between the relaxed RuSi and NiSi, both begun in the structure of RuSi, which is a calculated one from the Materials Project"}, "ground_state": {"method": "r²SCAN", "program": "dft", "energy_above_hull_meV_per_atom": 25}, "notes_on_the_results": {"notes": ["The cell has no gap in r²SCAN, so HSE06 wasn't run.", "Among measured and predicted phases the hull is of NiRuSi2 (P2_1), and lies 78 meV per atom below the end members in this structure, from which the mixing energy is taken.", "The mixing energy takes the end members on the cell's own k-points, and would be −52.9 meV per atom with them on their usual meshes. In our tests on small cells of metals, the k-points left errors of up to 4 meV per atom in the mixing energy.", "The structure is the supercell's average, in RuSi's symmetry, and the atoms lie up to 0.15 Å from its sites. A learned potential took the relaxation's first steps, and DFT finished it.", "The crystal lies 25 meV per atom above another structure of this formula, one built by analogy with a form of MnNiSi₂, in space group P2_1. That structure has a formation energy of −0.592 eV per atom and 12.0 Å³ per atom, and is listed with 8 atoms in its primitive cell. On its own mesh of k-points, that structure's gap is zero in r²SCAN."]}, "run_times": {"this_property": ["r²SCAN single point, 10 runs (8 atoms): from 2 s (108 k-points, light settings) to 29 s (432 k-points, spin-polarised, light settings) on 4 vCPUs (AMD EPYC), summing to 1.8 min.", "r²SCAN single point, 3 runs: from 25 s (8 atoms, 1,200 k-points) to 20 min (64 atoms, 150 k-points) on 16 vCPUs (AMD EPYC), summing to 21 min.", "r²SCAN relaxation, 3 runs (8 atoms): from 12 s (250 k-points, 4 steps) to 37 s (432 k-points, 5 steps) on 4 vCPUs (AMD EPYC), summing to 73 s.", "r²SCAN relaxation (64 atoms, 4×4×4 k-mesh, 6 steps): 27 min on 16 vCPUs (Intel Xeon).", "r²SCAN single point with band energies, 3 runs (8 atoms): from 7 s (250 k-points, bands at 42 k-points) to 29 s (500 k-points, bands at 162 k-points) on 4 vCPUs (AMD EPYC), summing to 45 s.", "The learned potential PET-OMat, first guess at the structure, which DFT may not use (8 atoms): 11 s on 4 vCPUs (AMD EPYC).", "The learned potential PET-MAD, relaxations of the shaken end members, with the choice of their supercell (64 atoms): 66 s on 4 vCPUs (AMD EPYC).", "icet and the learned potential PET-MAD, search for a special quasirandom structure, and its relaxation to start DFT from (64 atoms): 50 s on 4 vCPUs (AMD EPYC).", "Together these used 13 vCPU-hours.", "Its runs, timed or not, include those on its pure end members."]}}